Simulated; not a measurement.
{"material": "amorphous P₀.₆Hf₀.₄O₂.₃ on 4H-SiC", "family": "amorphous insulators on GaN and silicon carbide", "design": {"channel": "4H-SiC", "host": "P", "guest": "Hf", "share": 0.4, "nitrogen": 0}, "what": "one periodic stack of amorphous P₀.₆Hf₀.₄O₂.₃ and 4H-SiC(0001), with two interfaces", "formula": "Hf12C120H24O81P18Si120", "method": "Quenched from the melt with the learned potential PET-MAD, and partly relaxed in r²SCAN with the channel's inner planes held. The barriers use this stack's line-up, HSE06 edges for the channel, and dielectric-dependent PBE0 edges for the vibrating glass. The channel is two mirrored halves, whose backs are capped with hydrogen and face each other across a gap.", "check_against_measurements": {"summary": "Barriers for holes were compared with 18 photoemission values from three groups, mostly of simple oxides on GaN. A change of insulator within one group's values was 0.63 eV off, against 1.03 eV for predicting no change, but among the metal oxides alone it was hardly better than predicting no change. Barriers for electrons failed the same check (1.6 eV off, no better than no change), and oxynitrides, the interface's own dipole and the other properties are unchecked.", "properties": {"barrier for holes": {"bar": "missed, with an error in a change of 0.63 eV, where 0.5 was allowed and predicting no change gives 1.03", "least_change_taken_as_resolved": "0.65 eV"}}, "failed": {"barrier for electrons": "an error in a change of 1.63 eV, against a bar of 0.50 and 1.60 for predicting no change"}}, "known_limit": "Against 12 measured cases on GaN and SiC, ten of this method's conduction edges were within about 0.8 eV, as often high as low. MgO's was about 3 eV too low, and that of an oxide of Al and Ti 1.5 eV too high. So a change in the barrier for electrons between insulators was no better than predicting none.", "caveats": ["By our own rule, a cell is partly crystallised if its cations' strongest Bragg peak is over half a perfect crystal's. Glassy ones have 0.15 to 0.4 of it, and some lie between.", "The hybrid's gaps of these glasses can miss those of real films by about 2 eV either way. Silica's is 9.9 eV against a measured 8.9 (Afanas'ev and Stesmans, 2000), and MgO's barriers on GaN are 2.3 eV for holes and 0.1 for electrons, against a measured 1.2 and 2.8 (Supardan and colleagues, 2019)."], "quench_ps": 13.8, "partly_crystallised": false, "strongest_bragg_peak_of_the_cations": 0.279, "barriers_ev": {"electrons": 2.189, "holes": 3.182}, "r2scan_gap_at_one_k_point_ev": 2.328, "largest_force_left_ev_angstrom": 0.084, "structure_from_learned_potential": {"lattice_angstrom": [[9.228, 5.328, 0.0], [-9.228, 5.328, 0.0], [0.0, 0.0, 48.001]], "sites_fractional": [["Si", 0.997, 0.5035, 0.5719], ["Si", 0.1586, 0.8298, 0.5717], ["Si", 0.9998, 0.0014, 0.5711], ["Si", 0.1706, 0.3424, 0.5708], ["Si", 0.328, 0.6712, 0.5724], ["Si", 0.3269, 0.1688, 0.5718], ["Si", 0.503, 0.5034, 0.5706], ["Si", 0.6603, 0.8306, 0.572], ["Si", 0.4991, 0.003, 0.5699], ["Si", 0.6643, 0.3328, 0.5699], ["Si", 0.8299, 0.6732, 0.5713], ["Si", 0.8284, 0.167, 0.5707], ["C", 0.1628, 0.6674, 0.5573], ["C", 0.3291, 0.0012, 0.5595], ["C", 0.1653, 0.172, 0.558], ["C", 0.3356, 0.5065, 0.5581], ["C", 0.4969, 0.8356, 0.5583], ["C", 0.4964, 0.3317, 0.5583], ["C", 0.665, 0.6697, 0.5569], ["C", 0.8296, 0.0002, 0.5592], ["C", 0.6652, 0.1681, 0.5564], ["C", 0.8292, 0.5023, 0.5587], ["C", 0.998, 0.835, 0.557], ["C", 0.9979, 0.3344, 0.5591], ["Si", 0.1659, 0.6668, 0.5187], ["Si", 0.3321, 0.0, 0.519], ["Si", 0.1667, 0.1678, 0.5186], ["Si", 0.3339, 0.5017, 0.5188], ["Si", 0.4993, 0.8332, 0.5188], ["Si", 0.4992, 0.3327, 0.5186], ["Si", 0.6666, 0.6675, 0.5183], ["Si", 0.8324, 0.9996, 0.5191], ["Si", 0.6666, 0.1668, 0.5178], ["Si", 0.8328, 0.5009, 0.5189], ["Si", 0.9995, 0.8331, 0.5185], ["Si", 0.9998, 0.3335, 0.5189], ["C", 0.1667, 0.5, 0.5055], ["C", 0.3333, 0.8333, 0.5055], ["C", 0.1667, 1.0, 0.5055], ["C", 0.3333, 0.3333, 0.5055], ["C", 0.5, 0.6667, 0.5055], ["C", 0.5, 0.1667, 0.5055], ["C", 0.6667, 0.5, 0.5055], ["C", 0.8333, 0.8333, 0.5055], ["C", 0.6667, 1.0, 0.5055], ["C", 0.8333, 0.3333, 0.5055], ["C", 0.0, 0.6667, 0.5055], ["C", 0.0, 0.1667, 0.5055], ["Si", 0.1667, 0.5, 0.466], ["Si", 0.3333, 0.8333, 0.466], ["Si", 0.1667, 1.0, 0.466], ["Si", 0.3333, 0.3333, 0.466], ["Si", 0.5, 0.6667, 0.466], ["Si", 0.5, 0.1667, 0.466], ["Si", 0.6667, 0.5, 0.466], ["Si", 0.8333, 0.8333, 0.466], ["Si", 0.6667, 1.0, 0.466], ["Si", 0.8333, 0.3333, 0.466], ["Si", 0.0, 0.6667, 0.466], ["Si", 0.0, 0.1667, 0.466], ["C", 0.1667, 0.6667, 0.4529], ["C", 0.3333, 0.0, 0.4529], ["C", 0.1667, 0.1667, 0.4529], ["C", 0.3333, 0.5, 0.4529], ["C", 0.5, 0.8333, 0.4529], ["C", 0.5, 0.3333, 0.4529], ["C", 0.6667, 0.6667, 0.4529], ["C", 0.8333, 0.0, 0.4529], ["C", 0.6667, 0.1667, 0.4529], ["C", 0.8333, 0.5, 0.4529], ["C", 0.0, 0.8333, 0.4529], ["C", 0.0, 0.3333, 0.4529], ["Si", 0.1667, 0.6667, 0.4135], ["Si", 0.3333, 0.0, 0.4135], ["Si", 0.1667, 0.1667, 0.4135], ["Si", 0.3333, 0.5, 0.4135], ["Si", 0.5, 0.8333, 0.4135], ["Si", 0.5, 0.3333, 0.4135], ["Si", 0.6667, 0.6667, 0.4135], ["Si", 0.8333, 0.0, 0.4135], ["Si", 0.6667, 0.1667, 0.4135], ["Si", 0.8333, 0.5, 0.4135], ["Si", 0.0, 0.8333, 0.4135], ["Si", 0.0, 0.3333, 0.4135], ["C", 1.0, 0.5, 0.4005], ["C", 0.1667, 0.8333, 0.4005], ["C", 0.0, 0.0, 0.4005], ["C", 0.1667, 0.3333, 0.4005], ["C", 0.3333, 0.6667, 0.4005], ["C", 0.3333, 0.1667, 0.4005], ["C", 0.5, 0.5, 0.4005], ["C", 0.6667, 0.8333, 0.4005], ["C", 0.5, 1.0, 0.4005], ["C", 0.6667, 0.3333, 0.4005], ["C", 0.8333, 0.6667, 0.4005], ["C", 0.8333, 0.1667, 0.4005], ["Si", 1.0, 0.5, 0.3611], ["Si", 0.1667, 0.8333, 0.3611], ["Si", 0.0, 0.0, 0.3611], ["Si", 0.1667, 0.3333, 0.3611], ["Si", 0.3333, 0.6667, 0.3611], ["Si", 0.3333, 0.1667, 0.3611], ["Si", 0.5, 0.5, 0.3611], ["Si", 0.6667, 0.8333, 0.3611], ["Si", 0.5, 1.0, 0.3611], ["Si", 0.6667, 0.3333, 0.3611], ["Si", 0.8333, 0.6667, 0.3611], ["Si", 0.8333, 0.1667, 0.3611], ["C", 0.1667, 0.6667, 0.348], ["C", 0.3333, 0.0, 0.348], ["C", 0.1667, 0.1667, 0.348], ["C", 0.3333, 0.5, 0.348], ["C", 0.5, 0.8333, 0.348], ["C", 0.5, 0.3333, 0.348], ["C", 0.6667, 0.6667, 0.348], ["C", 0.8333, 0.0, 0.348], ["C", 0.6667, 0.1667, 0.348], ["C", 0.8333, 0.5, 0.348], ["C", 0.0, 0.8333, 0.348], ["C", 0.0, 0.3333, 0.348], ["H", 0.1667, 0.6667, 0.3257], ["H", 0.3333, 0.0, 0.3257], ["H", 0.1667, 0.1667, 0.3257], ["H", 0.3333, 0.5, 0.3257], ["H", 0.5, 0.8333, 0.3257], ["H", 0.5, 0.3333, 0.3257], ["H", 0.6667, 0.6667, 0.3257], ["H", 0.8333, 0.0, 0.3257], ["H", 0.6667, 0.1667, 0.3257], ["H", 0.8333, 0.5, 0.3257], ["H", 0.0, 0.8333, 0.3257], ["H", 0.0, 0.3333, 0.3257], ["Si", 0.9996, 0.5028, 0.999], ["Si", 0.1628, 0.8325, 0.9997], ["Si", 0.0022, 0.0, 0.9985], ["Si", 0.1672, 0.3346, 0.0013], ["Si", 0.3315, 0.6692, 0.0019], ["Si", 0.3309, 0.1607, 0.001], ["Si", 0.4911, 0.4902, 0.0], ["Si", 0.6614, 0.8287, 0.9982], ["Si", 0.5027, 0.0015, 0.0019], ["Si", 0.6664, 0.3283, 0.001], ["Si", 0.8324, 0.6641, 0.9992], ["Si", 0.8299, 0.1651, 0.0011], ["C", 0.1641, 0.6669, 0.0134], ["C", 0.3322, 0.9955, 0.0134], ["C", 0.166, 0.167, 0.0134], ["C", 0.3324, 0.5006, 0.0139], ["C", 0.5012, 0.834, 0.0136], ["C", 0.4992, 0.3296, 0.0129], ["C", 0.6617, 0.6614, 0.0111], ["C", 0.8314, 0.9965, 0.0112], ["C", 0.6668, 0.1658, 0.0153], ["C", 0.8312, 0.4974, 0.0129], ["C", 0.9972, 0.8326, 0.0131], ["C", 0.9989, 0.3335, 0.0121], ["Si", 0.1657, 0.667, 0.0525], ["Si", 0.3328, 0.9987, 0.0526], ["Si", 0.1662, 0.1664, 0.0525], ["Si", 0.3335, 0.5001, 0.0529], ["Si", 0.5007, 0.8338, 0.0527], ["Si", 0.5002, 0.333, 0.0525], ["Si", 0.6657, 0.6658, 0.0517], ["Si", 0.8329, 0.9988, 0.0517], ["Si", 0.6668, 0.1667, 0.0535], ["Si", 0.8332, 0.4998, 0.0522], ["Si", 0.9995, 0.8333, 0.0522], ["Si", 0.9997, 0.3336, 0.0522], ["C", 0.1667, 0.5, 0.0655], ["C", 0.3333, 0.8333, 0.0655], ["C", 0.1667, 1.0, 0.0655], ["C", 0.3333, 0.3333, 0.0655], ["C", 0.5, 0.6667, 0.0655], ["C", 0.5, 0.1667, 0.0655], ["C", 0.6667, 0.5, 0.0655], ["C", 0.8333, 0.8333, 0.0655], ["C", 0.6667, 1.0, 0.0655], ["C", 0.8333, 0.3333, 0.0655], ["C", 0.0, 0.6667, 0.0655], ["C", 0.0, 0.1667, 0.0655], ["Si", 0.1667, 0.5, 0.1049], ["Si", 0.3333, 0.8333, 0.1049], ["Si", 0.1667, 1.0, 0.1049], ["Si", 0.3333, 0.3333, 0.1049], ["Si", 0.5, 0.6667, 0.1049], ["Si", 0.5, 0.1667, 0.1049], ["Si", 0.6667, 0.5, 0.1049], ["Si", 0.8333, 0.8333, 0.1049], ["Si", 0.6667, 1.0, 0.1049], ["Si", 0.8333, 0.3333, 0.1049], ["Si", 0.0, 0.6667, 0.1049], ["Si", 0.0, 0.1667, 0.1049], ["C", 0.1667, 0.6667, 0.118], ["C", 0.3333, 0.0, 0.118], ["C", 0.1667, 0.1667, 0.118], ["C", 0.3333, 0.5, 0.118], ["C", 0.5, 0.8333, 0.118], ["C", 0.5, 0.3333, 0.118], ["C", 0.6667, 0.6667, 0.118], ["C", 0.8333, 0.0, 0.118], ["C", 0.6667, 0.1667, 0.118], ["C", 0.8333, 0.5, 0.118], ["C", 0.0, 0.8333, 0.118], ["C", 0.0, 0.3333, 0.118], ["Si", 0.1667, 0.6667, 0.1574], ["Si", 0.3333, 0.0, 0.1574], ["Si", 0.1667, 0.1667, 0.1574], ["Si", 0.3333, 0.5, 0.1574], ["Si", 0.5, 0.8333, 0.1574], ["Si", 0.5, 0.3333, 0.1574], ["Si", 0.6667, 0.6667, 0.1574], ["Si", 0.8333, 0.0, 0.1574], ["Si", 0.6667, 0.1667, 0.1574], ["Si", 0.8333, 0.5, 0.1574], ["Si", 0.0, 0.8333, 0.1574], ["Si", 0.0, 0.3333, 0.1574], ["C", 1.0, 0.5, 0.1704], ["C", 0.1667, 0.8333, 0.1704], ["C", 0.0, 0.0, 0.1704], ["C", 0.1667, 0.3333, 0.1704], ["C", 0.3333, 0.6667, 0.1704], ["C", 0.3333, 0.1667, 0.1704], ["C", 0.5, 0.5, 0.1704], ["C", 0.6667, 0.8333, 0.1704], ["C", 0.5, 1.0, 0.1704], ["C", 0.6667, 0.3333, 0.1704], ["C", 0.8333, 0.6667, 0.1704], ["C", 0.8333, 0.1667, 0.1704], ["Si", 1.0, 0.5, 0.2098], ["Si", 0.1667, 0.8333, 0.2098], ["Si", 0.0, 0.0, 0.2098], ["Si", 0.1667, 0.3333, 0.2098], ["Si", 0.3333, 0.6667, 0.2098], ["Si", 0.3333, 0.1667, 0.2098], ["Si", 0.5, 0.5, 0.2098], ["Si", 0.6667, 0.8333, 0.2098], ["Si", 0.5, 1.0, 0.2098], ["Si", 0.6667, 0.3333, 0.2098], ["Si", 0.8333, 0.6667, 0.2098], ["Si", 0.8333, 0.1667, 0.2098], ["C", 0.1667, 0.6667, 0.223], ["C", 0.3333, 0.0, 0.223], ["C", 0.1667, 0.1667, 0.223], ["C", 0.3333, 0.5, 0.223], ["C", 0.5, 0.8333, 0.223], ["C", 0.5, 0.3333, 0.223], ["C", 0.6667, 0.6667, 0.223], ["C", 0.8333, 0.0, 0.223], ["C", 0.6667, 0.1667, 0.223], ["C", 0.8333, 0.5, 0.223], ["C", 0.0, 0.8333, 0.223], ["C", 0.0, 0.3333, 0.223], ["H", 0.1667, 0.6667, 0.2452], ["H", 0.3333, 0.0, 0.2452], ["H", 0.1667, 0.1667, 0.2452], ["H", 0.3333, 0.5, 0.2452], ["H", 0.5, 0.8333, 0.2452], ["H", 0.5, 0.3333, 0.2452], ["H", 0.6667, 0.6667, 0.2452], ["H", 0.8333, 0.0, 0.2452], ["H", 0.6667, 0.1667, 0.2452], ["H", 0.8333, 0.5, 0.2452], ["H", 0.0, 0.8333, 0.2452], ["H", 0.0, 0.3333, 0.2452], ["Hf", 0.9914, 0.8174, 0.7197], ["O", 0.8267, 0.694, 0.6048], ["O", 0.1145, 0.1872, 0.779], ["O", 0.1418, 0.8164, 0.6055], ["O", 0.3231, 0.1427, 0.7658], ["Hf", 0.1441, 0.6511, 0.6326], ["P", 0.0338, 0.7789, 0.786], ["O", 0.0033, 0.5233, 0.9656], ["O", 0.3471, 0.5228, 0.9277], ["O", 0.116, 0.744, 0.8091], ["O", 0.6686, 0.1535, 0.9229], ["O", 0.3899, 0.3832, 0.7474], ["P", 0.0325, 0.5337, 0.8784], ["O", 0.2675, 0.2641, 0.9277], ["O", 0.0217, 0.7078, 0.6527], ["O", 0.1986, 0.2527, 0.6468], ["P", 0.7738, 0.9022, 0.6767], ["O", 0.6046, 0.622, 0.7485], ["O", 0.6726, 0.807, 0.7877], ["O", 0.1768, 0.0124, 0.6483], ["O", 0.5215, 0.4939, 0.7949], ["O", 0.7542, 0.025, 0.6894], ["O", 0.4515, 0.0168, 0.6875], ["O", 0.1834, 0.354, 0.9667], ["O", 0.0435, 0.7371, 0.7567], ["P", 0.6593, 0.1665, 0.6171], ["O", 0.7492, 0.6383, 0.6565], ["O", 0.6254, 0.6457, 0.8501], ["O", 0.8051, 0.1674, 0.9669], ["O", 0.2943, 0.7722, 0.6648], ["O", 0.3151, 0.1764, 0.6065], ["Hf", 0.4715, 0.7352, 0.9378], ["P", 0.7531, 0.539, 0.6796], ["P", 0.23, 0.408, 0.6361], ["O", 0.5999, 0.4499, 0.6926], ["P", 0.1457, 0.0811, 0.7668], ["O", 0.3841, 0.5159, 0.645], ["P", 0.6239, 0.7637, 0.8681], ["O", 0.1293, 0.4532, 0.6484], ["O", 0.6466, 0.1613, 0.6479], ["Hf", 0.3282, 0.712, 0.8644], ["O", 0.5231, 0.0303, 0.6046], ["Hf", 0.5922, 0.9879, 0.7164], ["O", 0.7711, 0.4167, 0.667], ["O", 0.3234, 0.1436, 0.968], ["Hf", 0.1823, 0.0461, 0.9374], ["O", 0.8423, 0.6601, 0.9657], ["O", 0.1839, 0.858, 0.7024], ["Hf", 0.5689, 0.2495, 0.6795], ["Hf", 0.9763, 0.8399, 0.6321], ["Hf", 0.9541, 0.667, 0.8376], ["O", 0.5327, 0.0249, 0.9674], ["P", 0.7057, 0.791, 0.757], ["O", 0.3579, 0.9139, 0.8743], ["P", 0.9113, 0.8454, 0.8915], ["O", 0.8625, 0.6203, 0.7029], ["O", 0.8685, 0.7191, 0.9109], ["O", 0.3888, 0.8115, 0.7147], ["O", 0.8552, 0.8185, 0.7529], ["Hf", 0.5153, 0.6688, 0.8132], ["O", 0.5219, 0.504, 0.6037], ["P", 0.2751, 0.1623, 0.638], ["O", 0.3137, 0.6784, 0.6057], ["P", 0.4689, 0.5188, 0.7666], ["O", 0.0202, 0.9896, 0.9035], ["P", 0.3179, 0.8567, 0.6913], ["O", 0.7967, 0.1657, 0.6056], ["O", 0.3369, 0.6804, 0.9683], ["O", 0.1194, 0.6939, 0.8654], ["O", 0.1034, 0.0223, 0.7377], ["O", 0.333, 0.6406, 0.8286], ["O", 0.9067, 0.4717, 0.8568], ["O", 0.5792, 0.845, 0.8475], ["O", 0.8245, 0.345, 0.7609], ["O", 0.15, 0.834, 0.9654], ["O", 0.637, 0.8134, 0.9641], ["O", 0.0233, 0.0096, 0.965], ["O", 0.8622, 0.9349, 0.6499], ["O", 0.6582, 0.873, 0.7388], ["O", 0.1027, 0.9492, 0.7885], ["O", 0.3697, 0.0769, 0.9149], ["O", 0.1933, 0.3676, 0.6048], ["O", 0.9982, 0.5084, 0.6051], ["P", 0.4216, 0.2524, 0.7431], ["O", 0.4988, 0.7071, 0.89], ["O", 0.4526, 0.4541, 0.9654], ["P", 0.6878, 0.2479, 0.7474], ["O", 0.9439, 0.8134, 0.8617], ["O", 0.6405, 0.8115, 0.6056], ["O", 0.7645, 0.8557, 0.8856], ["O", 0.1593, 0.504, 0.8776], ["O", 0.8618, 0.869, 0.6983], ["Hf", 0.5943, 0.6573, 0.6333], ["P", 0.3235, 0.9264, 0.9049], ["O", 0.6606, 0.3034, 0.6047], ["O", 0.4198, 0.2359, 0.6528], ["O", 0.5781, 0.3124, 0.7542], ["P", 0.6674, 0.1628, 0.9529], ["O", 0.0146, 0.001, 0.6039], ["O", 0.6184, 0.7786, 0.6706], ["O", 0.8824, 0.7041, 0.8009], ["O", 0.5991, 0.0844, 0.7546], ["O", 0.1587, 0.843, 0.9134], ["O", 0.4009, 0.2024, 0.7141], ["Hf", 0.994, 0.6682, 0.9403], ["O", 0.6812, 0.2285, 0.7144], ["P", 0.312, 0.3938, 0.9461], ["O", 0.3892, 0.8442, 0.9202], ["O", 0.6642, 0.298, 0.9665], ["O", 0.3883, 0.5958, 0.7747], ["O", 0.9794, 0.5298, 0.9076]]}, "structure_after_r2scan": {"lattice_angstrom": [[9.228, 5.328, 0.0], [-9.228, 5.328, 0.0], [0.0, 0.0, 48.001]], "sites_fractional": [["Si", 0.9985, 0.5018, 0.5716], ["Si", 0.1614, 0.8292, 0.5709], ["Si", 0.0022, 0.002, 0.571], ["Si", 0.1742, 0.3418, 0.5709], ["Si", 0.3297, 0.6703, 0.5717], ["Si", 0.3303, 0.1684, 0.5718], ["Si", 0.5064, 0.503, 0.5703], ["Si", 0.6614, 0.8304, 0.5715], ["Si", 0.5011, 0.0021, 0.5696], ["Si", 0.666, 0.3314, 0.5702], ["Si", 0.8305, 0.6722, 0.5717], ["Si", 0.8312, 0.1662, 0.5701], ["C", 0.1638, 0.6662, 0.5571], ["C", 0.3311, 0.0008, 0.5595], ["C", 0.1681, 0.1717, 0.5582], ["C", 0.3382, 0.506, 0.5581], ["C", 0.498, 0.8352, 0.558], ["C", 0.4986, 0.3309, 0.5584], ["C", 0.6672, 0.6696, 0.5567], ["C", 0.8318, 0.9996, 0.559], ["C", 0.6671, 0.1677, 0.5563], ["C", 0.8304, 0.5018, 0.5591], ["C", 0.999, 0.8341, 0.5574], ["C", 0.0011, 0.3339, 0.5592], ["Si", 0.1659, 0.6665, 0.5185], ["Si", 0.3325, 1.0, 0.519], ["Si", 0.1672, 0.1678, 0.5187], ["Si", 0.3345, 0.5016, 0.5188], ["Si", 0.4994, 0.8332, 0.5187], ["Si", 0.4995, 0.3325, 0.5187], ["Si", 0.667, 0.6675, 0.5183], ["Si", 0.8328, 0.9994, 0.519], ["Si", 0.6668, 0.1667, 0.5178], ["Si", 0.8328, 0.5008, 0.5191], ["Si", 0.9993, 0.8327, 0.5186], ["Si", 0.0005, 0.3333, 0.5189], ["C", 0.1667, 0.5, 0.5055], ["C", 0.3333, 0.8333, 0.5055], ["C", 0.1667, 1.0, 0.5055], ["C", 0.3333, 0.3333, 0.5055], ["C", 0.5, 0.6667, 0.5055], ["C", 0.5, 0.1667, 0.5055], ["C", 0.6667, 0.5, 0.5055], ["C", 0.8333, 0.8333, 0.5055], ["C", 0.6667, 1.0, 0.5055], ["C", 0.8333, 0.3333, 0.5055], ["C", 0.0, 0.6667, 0.5055], ["C", 0.0, 0.1667, 0.5055], ["Si", 0.1667, 0.5, 0.466], ["Si", 0.3333, 0.8333, 0.466], ["Si", 0.1667, 1.0, 0.466], ["Si", 0.3333, 0.3333, 0.466], ["Si", 0.5, 0.6667, 0.466], ["Si", 0.5, 0.1667, 0.466], ["Si", 0.6667, 0.5, 0.466], ["Si", 0.8333, 0.8333, 0.466], ["Si", 0.6667, 1.0, 0.466], ["Si", 0.8333, 0.3333, 0.466], ["Si", 0.0, 0.6667, 0.466], ["Si", 0.0, 0.1667, 0.466], ["C", 0.1667, 0.6667, 0.4529], ["C", 0.3333, 0.0, 0.4529], ["C", 0.1667, 0.1667, 0.4529], ["C", 0.3333, 0.5, 0.4529], ["C", 0.5, 0.8333, 0.4529], ["C", 0.5, 0.3333, 0.4529], ["C", 0.6667, 0.6667, 0.4529], ["C", 0.8333, 0.0, 0.4529], ["C", 0.6667, 0.1667, 0.4529], ["C", 0.8333, 0.5, 0.4529], ["C", 0.0, 0.8333, 0.4529], ["C", 0.0, 0.3333, 0.4529], ["Si", 0.1667, 0.6667, 0.4135], ["Si", 0.3333, 0.0, 0.4135], ["Si", 0.1667, 0.1667, 0.4135], ["Si", 0.3333, 0.5, 0.4135], ["Si", 0.5, 0.8333, 0.4135], ["Si", 0.5, 0.3333, 0.4135], ["Si", 0.6667, 0.6667, 0.4135], ["Si", 0.8333, 0.0, 0.4135], ["Si", 0.6667, 0.1667, 0.4135], ["Si", 0.8333, 0.5, 0.4135], ["Si", 0.0, 0.8333, 0.4135], ["Si", 0.0, 0.3333, 0.4135], ["C", 1.0, 0.5, 0.4005], ["C", 0.1667, 0.8333, 0.4005], ["C", 0.0, 0.0, 0.4005], ["C", 0.1667, 0.3333, 0.4005], ["C", 0.3333, 0.6667, 0.4005], ["C", 0.3333, 0.1667, 0.4005], ["C", 0.5, 0.5, 0.4005], ["C", 0.6667, 0.8333, 0.4005], ["C", 0.5, 1.0, 0.4005], ["C", 0.6667, 0.3333, 0.4005], ["C", 0.8333, 0.6667, 0.4005], ["C", 0.8333, 0.1667, 0.4005], ["Si", 1.0, 0.5, 0.3611], ["Si", 0.1667, 0.8333, 0.3611], ["Si", 0.0, 0.0, 0.3611], ["Si", 0.1667, 0.3333, 0.3611], ["Si", 0.3333, 0.6667, 0.3611], ["Si", 0.3333, 0.1667, 0.3611], ["Si", 0.5, 0.5, 0.3611], ["Si", 0.6667, 0.8333, 0.3611], ["Si", 0.5, 1.0, 0.3611], ["Si", 0.6667, 0.3333, 0.3611], ["Si", 0.8333, 0.6667, 0.3611], ["Si", 0.8333, 0.1667, 0.3611], ["C", 0.1667, 0.6667, 0.348], ["C", 0.3333, 0.0, 0.348], ["C", 0.1667, 0.1667, 0.348], ["C", 0.3333, 0.5, 0.348], ["C", 0.5, 0.8333, 0.348], ["C", 0.5, 0.3333, 0.348], ["C", 0.6667, 0.6667, 0.348], ["C", 0.8333, 0.0, 0.348], ["C", 0.6667, 0.1667, 0.348], ["C", 0.8333, 0.5, 0.348], ["C", 0.0, 0.8333, 0.348], ["C", 0.0, 0.3333, 0.348], ["H", 0.1667, 0.6667, 0.3257], ["H", 0.3333, 0.0, 0.3257], ["H", 0.1667, 0.1667, 0.3257], ["H", 0.3333, 0.5, 0.3257], ["H", 0.5, 0.8333, 0.3257], ["H", 0.5, 0.3333, 0.3257], ["H", 0.6667, 0.6667, 0.3257], ["H", 0.8333, 0.0, 0.3257], ["H", 0.6667, 0.1667, 0.3257], ["H", 0.8333, 0.5, 0.3257], ["H", 0.0, 0.8333, 0.3257], ["H", 0.0, 0.3333, 0.3257], ["Si", 0.0005, 0.5019, 0.9992], ["Si", 0.1645, 0.8326, 0.9998], ["Si", 0.004, 0.0004, 0.9981], ["Si", 0.1687, 0.3349, 0.001], ["Si", 0.3326, 0.6695, 0.0014], ["Si", 0.3331, 0.1616, 0.0011], ["Si", 0.493, 0.4906, 0.0001], ["Si", 0.6631, 0.8284, 0.9982], ["Si", 0.5036, 0.001, 0.0016], ["Si", 0.6673, 0.328, 0.0009], ["Si", 0.8343, 0.6639, 0.9988], ["Si", 0.8312, 0.1649, 0.0008], ["C", 0.1655, 0.6668, 0.0133], ["C", 0.3337, 0.9958, 0.0133], ["C", 0.1675, 0.1674, 0.0131], ["C", 0.3336, 0.5012, 0.0136], ["C", 0.502, 0.8337, 0.0134], ["C", 0.5008, 0.33, 0.013], ["C", 0.6638, 0.6613, 0.0109], ["C", 0.8332, 0.9968, 0.011], ["C", 0.6676, 0.1654, 0.015], ["C", 0.8321, 0.4971, 0.0127], ["C", 0.9985, 0.8327, 0.0128], ["C", 0.0001, 0.3329, 0.0119], ["Si", 0.1661, 0.667, 0.0525], ["Si", 0.3331, 0.9986, 0.0526], ["Si", 0.1663, 0.1664, 0.0524], ["Si", 0.3336, 0.5003, 0.0527], ["Si", 0.5007, 0.8337, 0.0526], ["Si", 0.5005, 0.333, 0.0525], ["Si", 0.6661, 0.6656, 0.0516], ["Si", 0.8332, 0.9988, 0.0516], ["Si", 0.6668, 0.1665, 0.0534], ["Si", 0.8331, 0.4996, 0.0522], ["Si", 0.9996, 0.8333, 0.052], ["Si", 0.9999, 0.3334, 0.0521], ["C", 0.1667, 0.5, 0.0655], ["C", 0.3333, 0.8333, 0.0655], ["C", 0.1667, 1.0, 0.0655], ["C", 0.3333, 0.3333, 0.0655], ["C", 0.5, 0.6667, 0.0655], ["C", 0.5, 0.1667, 0.0655], ["C", 0.6667, 0.5, 0.0655], ["C", 0.8333, 0.8333, 0.0655], ["C", 0.6667, 1.0, 0.0655], ["C", 0.8333, 0.3333, 0.0655], ["C", 0.0, 0.6667, 0.0655], ["C", 0.0, 0.1667, 0.0655], ["Si", 0.1667, 0.5, 0.1049], ["Si", 0.3333, 0.8333, 0.1049], ["Si", 0.1667, 1.0, 0.1049], ["Si", 0.3333, 0.3333, 0.1049], ["Si", 0.5, 0.6667, 0.1049], ["Si", 0.5, 0.1667, 0.1049], ["Si", 0.6667, 0.5, 0.1049], ["Si", 0.8333, 0.8333, 0.1049], ["Si", 0.6667, 1.0, 0.1049], ["Si", 0.8333, 0.3333, 0.1049], ["Si", 0.0, 0.6667, 0.1049], ["Si", 0.0, 0.1667, 0.1049], ["C", 0.1667, 0.6667, 0.118], ["C", 0.3333, 0.0, 0.118], ["C", 0.1667, 0.1667, 0.118], ["C", 0.3333, 0.5, 0.118], ["C", 0.5, 0.8333, 0.118], ["C", 0.5, 0.3333, 0.118], ["C", 0.6667, 0.6667, 0.118], ["C", 0.8333, 0.0, 0.118], ["C", 0.6667, 0.1667, 0.118], ["C", 0.8333, 0.5, 0.118], ["C", 0.0, 0.8333, 0.118], ["C", 0.0, 0.3333, 0.118], ["Si", 0.1667, 0.6667, 0.1574], ["Si", 0.3333, 0.0, 0.1574], ["Si", 0.1667, 0.1667, 0.1574], ["Si", 0.3333, 0.5, 0.1574], ["Si", 0.5, 0.8333, 0.1574], ["Si", 0.5, 0.3333, 0.1574], ["Si", 0.6667, 0.6667, 0.1574], ["Si", 0.8333, 0.0, 0.1574], ["Si", 0.6667, 0.1667, 0.1574], ["Si", 0.8333, 0.5, 0.1574], ["Si", 0.0, 0.8333, 0.1574], ["Si", 0.0, 0.3333, 0.1574], ["C", 1.0, 0.5, 0.1704], ["C", 0.1667, 0.8333, 0.1704], ["C", 0.0, 0.0, 0.1704], ["C", 0.1667, 0.3333, 0.1704], ["C", 0.3333, 0.6667, 0.1704], ["C", 0.3333, 0.1667, 0.1704], ["C", 0.5, 0.5, 0.1704], ["C", 0.6667, 0.8333, 0.1704], ["C", 0.5, 1.0, 0.1704], ["C", 0.6667, 0.3333, 0.1704], ["C", 0.8333, 0.6667, 0.1704], ["C", 0.8333, 0.1667, 0.1704], ["Si", 1.0, 0.5, 0.2098], ["Si", 0.1667, 0.8333, 0.2098], ["Si", 0.0, 0.0, 0.2098], ["Si", 0.1667, 0.3333, 0.2098], ["Si", 0.3333, 0.6667, 0.2098], ["Si", 0.3333, 0.1667, 0.2098], ["Si", 0.5, 0.5, 0.2098], ["Si", 0.6667, 0.8333, 0.2098], ["Si", 0.5, 1.0, 0.2098], ["Si", 0.6667, 0.3333, 0.2098], ["Si", 0.8333, 0.6667, 0.2098], ["Si", 0.8333, 0.1667, 0.2098], ["C", 0.1667, 0.6667, 0.223], ["C", 0.3333, 0.0, 0.223], ["C", 0.1667, 0.1667, 0.223], ["C", 0.3333, 0.5, 0.223], ["C", 0.5, 0.8333, 0.223], ["C", 0.5, 0.3333, 0.223], ["C", 0.6667, 0.6667, 0.223], ["C", 0.8333, 0.0, 0.223], ["C", 0.6667, 0.1667, 0.223], ["C", 0.8333, 0.5, 0.223], ["C", 0.0, 0.8333, 0.223], ["C", 0.0, 0.3333, 0.223], ["H", 0.1667, 0.6667, 0.2452], ["H", 0.3333, 0.0, 0.2452], ["H", 0.1667, 0.1667, 0.2452], ["H", 0.3333, 0.5, 0.2452], ["H", 0.5, 0.8333, 0.2452], ["H", 0.5, 0.3333, 0.2452], ["H", 0.6667, 0.6667, 0.2452], ["H", 0.8333, 0.0, 0.2452], ["H", 0.6667, 0.1667, 0.2452], ["H", 0.8333, 0.5, 0.2452], ["H", 0.0, 0.8333, 0.2452], ["H", 0.0, 0.3333, 0.2452], ["Hf", 0.0119, 0.8035, 0.72], ["O", 0.8263, 0.694, 0.6059], ["O", 0.1541, 0.1805, 0.7811], ["O", 0.1451, 0.8135, 0.605], ["O", 0.3322, 0.092, 0.7682], ["Hf", 0.1463, 0.6411, 0.6321], ["P", 0.0481, 0.7598, 0.787], ["O", 0.006, 0.5211, 0.9656], ["O", 0.3552, 0.5245, 0.9278], ["O", 0.1362, 0.7367, 0.8106], ["O", 0.6714, 0.1543, 0.9227], ["O", 0.4214, 0.3408, 0.7535], ["P", 0.0642, 0.5375, 0.88], ["O", 0.2732, 0.265, 0.9277], ["O", 0.0243, 0.7022, 0.6521], ["O", 0.2302, 0.2655, 0.6477], ["P", 0.7988, 0.8954, 0.678], ["O", 0.6297, 0.5779, 0.754], ["O", 0.6825, 0.7823, 0.7875], ["O", 0.1873, 0.0169, 0.6484], ["O", 0.5399, 0.4675, 0.8015], ["O", 0.8045, 0.0317, 0.6904], ["O", 0.4696, 0.99, 0.687], ["O", 0.1862, 0.3547, 0.9662], ["O", 0.0679, 0.7258, 0.7578], ["P", 0.6641, 0.1619, 0.6168], ["O", 0.7295, 0.6074, 0.6613], ["O", 0.6404, 0.6427, 0.8509], ["O", 0.807, 0.1672, 0.9666], ["O", 0.2991, 0.757, 0.6635], ["O", 0.3283, 0.1776, 0.6071], ["Hf", 0.476, 0.7357, 0.938], ["P", 0.7528, 0.5169, 0.6832], ["P", 0.2512, 0.4151, 0.6358], ["O", 0.6086, 0.4174, 0.6987], ["P", 0.1619, 0.0604, 0.7689], ["O", 0.4046, 0.5307, 0.6432], ["P", 0.6428, 0.7638, 0.8685], ["O", 0.1443, 0.4517, 0.6482], ["O", 0.6573, 0.152, 0.6476], ["Hf", 0.358, 0.7303, 0.8654], ["O", 0.5266, 0.0274, 0.6043], ["Hf", 0.6095, 0.9392, 0.7124], ["O", 0.7789, 0.4024, 0.6693], ["O", 0.3297, 0.1459, 0.968], ["Hf", 0.19, 0.0473, 0.9378], ["O", 0.8469, 0.6604, 0.9651], ["O", 0.2016, 0.8443, 0.7027], ["Hf", 0.5823, 0.2256, 0.6817], ["Hf", 0.9985, 0.8442, 0.6309], ["Hf", 0.972, 0.6539, 0.8389], ["O", 0.5342, 0.0225, 0.9668], ["P", 0.7128, 0.7519, 0.7574], ["O", 0.3676, 0.9287, 0.8726], ["P", 0.9306, 0.8456, 0.8905], ["O", 0.8697, 0.6075, 0.7049], ["O", 0.8822, 0.7192, 0.9102], ["O", 0.3937, 0.7769, 0.7129], ["O", 0.8668, 0.7966, 0.7521], ["Hf", 0.5255, 0.6526, 0.8143], ["O", 0.5376, 0.5055, 0.6033], ["P", 0.2958, 0.1662, 0.6387], ["O", 0.3124, 0.6753, 0.605], ["P", 0.4918, 0.4783, 0.772], ["O", 0.0389, 0.9914, 0.9018], ["P", 0.3303, 0.8345, 0.6909], ["O", 0.8007, 0.1622, 0.605], ["O", 0.3381, 0.6842, 0.9676], ["O", 0.1416, 0.6962, 0.8662], ["O", 0.1145, 0.0071, 0.7396], ["O", 0.354, 0.6482, 0.8298], ["O", 0.939, 0.4659, 0.8583], ["O", 0.5979, 0.8457, 0.8482], ["O", 0.8484, 0.2951, 0.7596], ["O", 0.1549, 0.8352, 0.9652], ["O", 0.64, 0.8121, 0.964], ["O", 0.028, 0.0105, 0.9644], ["O", 0.8396, 0.891, 0.6474], ["O", 0.6468, 0.8042, 0.7363], ["O", 0.0958, 0.9256, 0.7902], ["O", 0.3807, 0.0778, 0.9156], ["O", 0.2069, 0.366, 0.605], ["O", 0.999, 0.5037, 0.6049], ["P", 0.4421, 0.205, 0.7472], ["O", 0.5219, 0.7089, 0.8909], ["O", 0.4558, 0.4527, 0.9655], ["P", 0.7105, 0.1957, 0.7469], ["O", 0.9616, 0.8063, 0.8612], ["O", 0.6404, 0.8087, 0.605], ["O", 0.7879, 0.8605, 0.884], ["O", 0.1967, 0.5181, 0.8795], ["O", 0.9091, 0.8717, 0.6947], ["Hf", 0.6214, 0.6596, 0.6318], ["P", 0.3319, 0.9306, 0.9036], ["O", 0.6639, 0.2991, 0.605], ["O", 0.4383, 0.2245, 0.6539], ["O", 0.594, 0.2472, 0.7583], ["P", 0.6696, 0.1626, 0.9529], ["O", 0.0204, 0.003, 0.6039], ["O", 0.6345, 0.7864, 0.6796], ["O", 0.8955, 0.6713, 0.801], ["O", 0.632, 0.0308, 0.7522], ["O", 0.1695, 0.8444, 0.913], ["O", 0.4184, 0.1647, 0.7175], ["Hf", 0.002, 0.6678, 0.9408], ["O", 0.6945, 0.1898, 0.7142], ["P", 0.3165, 0.3942, 0.9462], ["O", 0.3956, 0.8362, 0.9154], ["O", 0.6648, 0.2968, 0.9663], ["O", 0.4052, 0.5535, 0.7767], ["O", 0.007, 0.5343, 0.9087]]}, "definitions": "The barrier for holes is the channel's valence edge less the insulator's, and that for electrons is the insulator's conduction edge less the channel's. By our own rule, the glass's valence edge passes over one filled level for every 20 anions, which in oxides usually puts it 0.2 to 0.7 eV under the highest, and with nitrogen can put it further. Its conduction edge passes over up to as many empty levels that are spread over fewer than ten atoms.", "run_times": ["r²SCAN and HSE06 on the channel's crystal (8 atoms): 8 s on 16 vCPUs (Intel Xeon).", "melt, quench and vibrations of the glass with PET-MAD, 6 runs (99 atoms): 1,644 to 2,021 s each on 4 vCPUs (AMD EPYC).", "r²SCAN relaxation of the glass in the DFT code, 6 runs (99 atoms): 142 to 767 s each on 16 vCPUs (AMD EPYC, Intel Xeon).", "levels of the glass in the DFT code, once with HSE06 and twice with dielectric-dependent PBE0, 6 runs (99 atoms): 315 to 812 s each on 16 vCPUs (AMD EPYC, Intel Xeon).", "melt and quench of the insulator on the channel with PET-MAD, 10 runs (279 atoms): 966 to 2,751 s each on 16 vCPUs (AMD EPYC, Intel Xeon).", "r²SCAN relaxation of the stack in the DFT code, 10 runs (375 atoms): 264 to 653 s each on 16 vCPUs (AMD EPYC, Intel Xeon)."]}